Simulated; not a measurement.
{"formula": "RbCaF3", "space_group": "Pm-3m", "property": "the elastic constants, and the bulk, shear and Young's moduli", "method": {"name": "small strains, starting from the crystal as relaxed in r²SCAN", "program": "our DFT code", "run_in": "r²SCAN", "as_run": ["Our DFT code strained the relaxed crystal, in r²SCAN."], "in_general": "The cell is strained slightly along each independent direction, its atoms are relaxed, and the elastic constants are read from the stresses, in the ground state's own method and magnetic order. The moduli are Hill's means for a dense polycrystal at 0 K. They say how a perfect crystal gives at first, and nothing of when it yields or breaks. Our DFT code, VASP or ABINIT gives the forces and stresses, and our own scripts fit the constants to them. Outside our DFT code they also relax the atoms, and they correct VASP's stress for its cutoff."}, "notes": ["Our DFT code strained the relaxed crystal, in r²SCAN."], "structure": {"cell": {"a": 4.45}, "sites": [["Rb", "1a", 0, 0, 0], ["Ca", "1b", 0.5, 0.5, 0.5], ["F", "3c", 0, 0.5, 0.5]], "relaxed_in": "r²SCAN", "starting_structure": "a measured one from the Crystallography Open Database"}, "values": {"bulk_modulus_in_GPa": 55, "shear_modulus_in_GPa": 30, "Young's_modulus_in_GPa": 76}, "notes_on_the_results": {"notes": ["Elastic constants in GPa (atoms relaxed under strains of about 1%): C₁₁ = 121, C₁₂ = 22.1, C₄₄ = 20.9.", "A polycrystal, by Hill's mean: bulk modulus 55.1 GPa, shear modulus 29.7 GPa, Young's modulus 75.6 GPa, Poisson's ratio 0.27."]}, "run_times": {"this_calculation": ["Our DFT code, r²SCAN relaxation in a fixed cell for the elastic constants, 2 runs (5 atoms, 256 k-points, 1 step): 6 to 7 s each on 4 vCPUs (Intel Xeon)."]}}